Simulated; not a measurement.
{"formula": "Rh2AuSn4", "space_group": "R-3m", "property": "Mössbauer parameters", "of": {"nucleus": "119Sn"}, "method": {"name": "r²SCAN", "program": "dft", "known_error": "In our tests its isomer shifts missed 27 measured ones by 0.12 mm/s on average, and its splittings were typically a quarter off, and too large for tin(II)."}, "notes": ["The parameters are for atoms at rest. Velocities are for the γ ray of 23.87 keV. The splitting has the sign of eQVzz, for the excited level's tabulated quadrupole moment Q of −132 mb (Stone, IAEA, INDC(NDS)-0833, 2021). A site's number counts its element's sites in the structure's order.", "The isomer shift is against CaSnO₃ or SnO₂, from the density at the nucleus by a straight line that is fitted to the measured shifts of 27 sites. How well it ranks similar crystals hasn't been tested.", "Spin–orbit coupling is left out, which can move the gradients at and beside Au and Sn. In our tests it moved some heavy elements' by next to nothing, and Bi's in Bi₂Se₃ by over half."], "structure": {"cell": {"a": 4.251, "c": 28.135}, "sites": [["Rh", "6c", 0, 0, 0.0982], ["Au", "3a", 0, 0, 0], ["Sn", "6c", 0, 0, 0.1981], ["Sn", "6c", 0, 0, 0.3873]], "relaxed_in": "r²SCAN", "starting_structure": "a calculated one from the Alexandria database"}, "values": {"sites": {"Sn1": {"isomer_shift_mm_per_s": 1.76, "quadrupole_splitting_mm_per_s": -0.01, "Vzz_1e21_V_per_m2": 0.088, "asymmetry": 0, "Vzz_axis": "along c (towards a neighbouring Rh)"}, "Sn2": {"isomer_shift_mm_per_s": 1.97, "quadrupole_splitting_mm_per_s": -0.94, "Vzz_1e21_V_per_m2": 11.3, "asymmetry": 0, "Vzz_axis": "along c"}}, "mean_isomer_shift_mm_per_s": 1.86}, "ground_state": {"method": "r²SCAN", "program": "dft", "energy_above_hull_meV_per_atom": 8, "magnetic_order": "none"}, "notes_on_the_results": {"notes": ["By Löwdin's projections, Sn1's valence shell holds 1.35 s and 2.52 p electrons, of which the p orbital along the axis of Vzz holds 0.86 electrons, and the two across it 0.83 each on average; Sn2's valence shell holds 1.53 s and 2.59 p electrons, of which the p orbital along the axis of Vzz holds 0.80 electrons, and the two across it 0.90 each on average. These counts move charge from anions to cations, so they compare only between sites with like neighbours, and to about 0.03 electron. In our tests an imbalance of under 0.2 electron followed the gradient poorly. In a few test crystals an s electron was worth about +3.6 mm/s of shift, and a p electron −0.4."]}, "run_times": {"this_property": ["r²SCAN single point with electric field gradients (7 atoms, 3,267 k-points): 14 s on 16 vCPUs (AMD EPYC).", "r²SCAN single point with electric field gradients (7 atoms, 1,350 k-points): 21 s on 4 vCPUs (AMD EPYC).", "r²SCAN single point (7 atoms, 722 k-points): 15 s on 4 vCPUs (AMD EPYC).", "Together these used 6.1 vCPU-minutes."]}}